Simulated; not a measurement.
{"formula": "Ca8Bi3Sb3", "space_group": "C2", "property": "Mössbauer parameters", "of": {"nucleus": "121Sb"}, "method": {"name": "r²SCAN+rVV10", "program": "dft", "known_error": "In our tests its isomer shifts missed 16 measured ones by 0.5 mm/s on average, and its quadrupole couplings missed 83 measured ones of various elements, three of them Sb's, by 10% in the median."}, "notes": ["The parameters are for atoms at rest. Velocities are for the γ ray of 37.13 keV. The coupling is eQVzz, for the ground level's tabulated quadrupole moment Q of −543 mb (Stone, IAEA, INDC(NDS)-0833, 2021). A site's number counts its element's sites in the structure's order.", "The isomer shift is against InSb, from the density at the nucleus by a straight line that is fitted to the measured shifts of 16 sites. In our tests that line put InSb itself at +0.47 mm/s, and not at zero. How well it ranks similar crystals hasn't been tested.", "Spin–orbit coupling is left out, which can move the gradients at and beside Bi and Sb. In our tests it moved some heavy elements' by next to nothing, and Bi's in Bi₂Se₃ by over half."], "caution": "The crystal's structure or ground state is in some doubt; see the notes after the results.", "structure": {"cell": {"a": 13.419, "b": 9.494, "c": 9.485, "beta": 134.61}, "sites": [["Ca", "4c", 0.0762, 0, 0.2574], ["Ca", "4c", 0.0777, 0.6471, 0.4029], ["Ca", "4c", 0.1699, 0.2442, 0.7416], ["Ca", "4c", 0.177, 0.3925, 0.1054], ["Bi", "2a", 0, 0.7001, 0], ["Bi", "4c", 0.249, 0.5681, 0.8769], ["Sb", "2b", 0, 0.9428, 0.5], ["Sb", "4c", 0.1241, 0.3235, 0.3746]], "relaxed_in": "r²SCAN+rVV10", "starting_structure": "a guess, made by putting other elements into another crystal's structure, and relaxing or resizing it with learned potentials"}, "values": {"sites": {"Sb1": {"isomer_shift_mm_per_s": 1.16, "quadrupole_coupling_mm_per_s": 2.42, "Vzz_1e21_V_per_m2": -5.53, "asymmetry": 0.71, "Vzz_axis": "at 18° to its shortest bond (to Ca)"}, "Sb2": {"isomer_shift_mm_per_s": 1.09, "quadrupole_coupling_mm_per_s": -2.43, "Vzz_1e21_V_per_m2": 5.55, "asymmetry": 0.46, "Vzz_axis": "at 89° to its shortest bond (to Ca)"}}, "mean_isomer_shift_mm_per_s": 1.11}, "ground_state": {"method": "r²SCAN+rVV10", "program": "dft", "energy_above_hull_meV_per_atom": 15, "magnetic_order": "none"}, "notes_on_the_results": {"notes": ["By Löwdin's projections, Sb1's valence shell holds 1.59 s and 4.18 p electrons, of which the p orbital along the axis of Vzz holds 1.42 electrons, and the two across it 1.38 each on average; Sb2's valence shell holds 1.59 s and 4.17 p electrons, of which the p orbital along the axis of Vzz holds 1.37 electrons, and the two across it 1.40 each on average. These counts move charge from anions to cations, so they compare only between sites with like neighbours, and to about 0.03 electron. In our tests an imbalance of under 0.2 electron followed the gradient poorly. In a few test crystals an s electron was worth about −19 mm/s of shift, and a p electron +1.", "The remaining notes are on the crystal's structure and ground state.", "Spin–orbit coupling takes the ground state's density of states at the Fermi level from 0.66 to 0.43 per eV per atom. So large a change may come from a sharp peak, and is then unreliable."]}, "run_times": {"this_property": ["r²SCAN+rVV10 single point with electric field gradients, 2 runs (14 atoms): 27 s (6×6×6 k-mesh) and 52 s (500 k-points) on 16 vCPUs (AMD EPYC).", "r²SCAN+rVV10 single point (14 atoms, 6×6×6 k-mesh): 41 s on 16 vCPUs (AMD EPYC).", "Together these used 32 vCPU-minutes."]}}